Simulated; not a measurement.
{"formula": "Ag2SeO4", "space_group": "Fddd", "property": "orbital make-up of the electronic states", "method": {"name": "r²SCAN, with Löwdin's projections of the states", "program": "our DFT code", "known_error": "In our tests on 61 crystals, our DFT code and VASP agreed within 0.05 eV on a centre and 1 point on a share nine times in ten, but another choice of orbitals often changes a share by 10 to 60% of itself, and typically moves a centre by 0.1 eV, or by 0.3 for an early metal's d and 0.7 for a metal's p."}, "notes": ["Our DFT code projects the states on free atoms' orbitals, made orthogonal by Löwdin's method, and our own script averages over energy, so counts and shares are approximate.", "A shell's centre is the mean energy of the middle 80% of its filled states, over all its element's atoms, and its marks are the means around their 10% and 90% points. Its count includes its share of the bonds, so a formally empty shell has one too.", "What a shell has below the lowest energy that is counted, as in the 2s bands of N, O and F, is left out, so its count can be short.", "Energies are from the valence-band top, and states are counted down to −12 eV. A shell may have gaps between its marks, so its centre is a mean and needn't be a level. Weight in a distant band can pull a mark far out, and the centre too.", "The shares of the highest filled and the lowest empty state are means over any states that are degenerate with them. Those within 0.3 eV can differ, since a flatter band nearby can outweigh that state.", "These states are calculated without spin–orbit coupling, which would split Se 4p.", "The remaining notes are on the crystal's structure and ground state.", "r²SCAN puts Cu's and Ag's filled d levels too high, so such a compound's gap is typically 0.8 to 1.5 eV too narrow, and can close."], "caution": "Some of these results are doubtful; see the notes after them.", "structure": {"origin_choice": 2, "cell": {"a": 5.819, "b": 11.057, "c": 12.827}, "sites": [["Ag", "16f", 0.125, 0.4271, 0.125], ["Se", "8a", 0.125, 0.125, 0.125], ["O", "32h", 0.0347, 0.2856, 0.4491]], "relaxed_in": "r²SCAN", "starting_structure": "a measured one from the Crystallography Open Database"}, "values": {"filled_shells": {"Ag 4d": {"electrons_per_atom": 9.9, "centre_eV": -1.6, "lower_mark_eV": -3.4, "upper_mark_eV": -0.6}, "Se 4p": {"electrons_per_atom": 1.4, "centre_eV": -6.85, "lower_mark_eV": -7.3, "upper_mark_eV": -4.1}, "O 2p": {"electrons_per_atom": 4.9, "centre_eV": -3.93, "lower_mark_eV": -7.3, "upper_mark_eV": -1.2}}, "shares_within_0.3_eV_of_the_valence_band_top_percent": {"Ag 4d": 62, "O 2p": 35, "Se 4p": 1, "the rest": 2}, "shares_within_0.3_eV_of_the_conduction_band_bottom_percent": {"O 2p": 11, "Ag 4d": 3, "the rest": 85}, "shares_of_the_highest_filled_state_percent": {"Ag 4d": 61, "O 2p": 38, "the rest": 1}, "shares_of_the_lowest_empty_state_percent": {"O 2p": 8, "Ag 4d": 4, "the rest": 88}}, "ground_state": {"method": "r²SCAN", "program": "our DFT code", "energy_above_hull_meV_per_atom": 0, "magnetic_order": "none"}, "notes_on_the_results": {"notes": ["The rest of the states lies in shells that aren't named, such as most elements' outer s, or in no orbital, as between the atoms. At the conduction-band bottom it is so large that the named shells are a poor description. Most metals' empty p shells aren't projected on, so their neighbours' counts and shares take in part of that weight.", "The remaining notes are on the crystal's structure and ground state.", "Its cell's b ends 6% longer than in the measured structure from which it began, which is beyond the usual error."]}, "run_times": {"this_property": ["Our DFT code, r²SCAN single point with density of states (14 atoms, 6×6×6 k-mesh, 12×12×12 k-mesh for the density of states): 18 s on 16 vCPUs (AMD EPYC)."]}}